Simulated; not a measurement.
{"property": "capture of carriers at a defect's level", "host": "orthorhombic Si₂N₂O", "formula": "Si2N2O", "space_group": "Cmc2_1", "defect": "a vacancy of Si", "symbol": "v_Si", "level": "(-2/-3)", "method": "Every value is calculated by DFT, and not measured, in our plane-wave PAW DFT code. Each is under its method's name: the screened hybrid HSE06; DD-r²SCAN, which is r²SCAN with a share of 1/ε∞ = 0.311 of unscreened exact exchange; the middle-range hybrid HISS; or plain r²SCAN, whose gap is too narrow. The cell has 160 sites, on r²SCAN's lattice, with one mean-value k-point and smooth cutoffs centred on 510 eV (HSE06 and HISS) and 540 eV (DD-r²SCAN and r²SCAN). Each charge's start came from a search of many sites, shapes and spins in r²SCAN and HSE06, on an earlier build. HSE06 relaxed those starts. To find two states that a downhill path joins, one charge's structure is then given the other charge and relaxed. Each method relaxed both states at those spins, and followed each along the line through the minima, with closed shells kept unpolarised. Lower electronic states were searched for at both minima's structures, and not at the other points. The points take a looser SCF tolerance than the default, which moved a test's energy by under 0.2 meV. Where the carrier leaves its orbital on the defect, the difference of the two curves is extended as a straight line. Levels have Kumagai and Oba's correction (Phys. Rev. B 89, 195205), and count from that method's own band edges. The ions beyond the cell are added, as a second vibration that a point charge displaces, to the relaxation energies, Huang–Rhys factors, light, barriers and cross-sections. Cross-sections follow Alkauskas, Yan and Van de Walle (Phys. Rev. B 90, 075202), on each method's anharmonic curves. All take HSE06's electron–phonon coupling with the bands within 26 meV of the edge, uncorrected for the cell's charge, and a point charge's Sommerfeld factor at HSE06's harmonic mean mass. That analysis is by our own code. There is no spin–orbit coupling, dispersion term, vibrational entropy or narrowing of the gap by vibrations.", "lab_check": {"result": "This kind missed most of the marks that were set before it was compared with measurements. Only its levels passed. The figures are HSE06's, mostly for Si, Ge and GaN, and no gate oxide or silicon nitride was checked.", "levels": "Passed in HSE06 and DD-r²SCAN, and missed in the other two. 55 of 57 were found, and missed by 0.13 eV on average (10% of the gap), and by up to 0.67. DD-r²SCAN's missed by 0.13, HISS's by 0.18 and r²SCAN's by 0.28. Differences within a host missed by 0.14 eV, which is 90% of their mean size, though those over 0.2 eV had the right sign in 93% of pairs. The only three in oxides (Ga₂O₃ and ZnO) were all about 0.4 eV too shallow (34 to 71% of their depth). HSE06's gaps of GaN and AlN are 8% too narrow, and the other hybrids' 5 to 16% too wide. Oxides' gaps may be further off.", "relaxation_energies": "Missed. 20 were too large by 0.17 eV on average (53% of the measured mean), as an offset and not a factor, and the other hybrids' were larger still. In GaN about 0.07 eV of that comes from how the measured ones are defined. Changes within a host were good to 28%, and those over 0.1 eV had the right sign in 96% of pairs. Ten phonon energies were 37% too low, largely as they leave out the ions beyond the cell.", "light": "Missed. All 16 energies were too low, by 0.45 eV on average (17%; DD-r²SCAN's missed by 12% and HISS's by 11%) and by up to 1.3 in ZnO, though changes over 0.2 eV within a host all had the right sign. Ten widths in GaN were within 11% on average, but their order was unreliable.", "cross_sections": "Missed badly. 30 of 44 got a value. The 16 that release under three times their relaxation energy were off by a median factor of 10, and by up to 10⁵. The other 14 were off by a median factor of about 6,000, and by up to 10¹⁰ or more, nearly all too low, as were all 7 at attractive centres.", "barriers": "Missed. The cross-sections' own had a value for only 11, which missed by 0.02 eV on average, or as much as their size. Of the 16 classical barriers on the curves, 8 were under 0.1 eV, and the rest were 0.12 to 2.3 eV. So a high barrier or a small cross-section here doesn't show that the real capture is slow."}, "known_error": "A random sample, of 69 levels of 25 defects, was repeated in HSE06 in a cell about twice as large, at one k-point. In gaps over 2 eV the levels moved by 0.3% of the gap on average, the relaxation energies by 1.5% of their mean and the barriers by 5% of theirs. In narrower gaps those were 1.3%, 7% and 27%, the last mostly in a few cases. Cross-sections typically moved under twofold, but at worst by over 10⁵ (in Ge). By the later, fuller set of those repeats, about one in nine distances between the minima, and one in seven Huang–Rhys factors, moved by 10% or more. Searching 26 crossings in all coordinates changed their barriers by about 20% of their mean, and lowered 5 by over 0.1 eV. In a small cell, VASP's HSE06 repeated 172 sums of the two relaxation energies to 0.3% of their mean in the wider gaps, and to 0.5% in the narrower. In one more it ended in another electronic state, and was 55% higher. A barrier that rests on an extended curve is rough. Searching 61 defects again, with three times the random moves, found a lower state at 7 of their 183 stable charges (4%).", "definitions": "Q is the mass-weighted distance along the straight line from the higher charge's minimum (x = 0) to the lower's (x = 1). A charge's relaxation energy is its energy at the other's structure above its own minimum. Its phonon energy is from the cell's curvature along Q about that minimum, and its Huang–Rhys factor counts the phonons in its relaxation. A barrier on the curves is the least classical energy at which the two states meet, with the carrier at its band's edge. Tunnelling or a crossing off the line can make a real activation energy far lower, and a repulsive centre's field adds to it. Marcus's is (released − λ)²/4λ, for the mean relaxation energy λ, where the two are within twofold. A capture is inverted if it releases more than the final charge's relaxation energy. Light's energies are vertical ones, between the level and that band's edge. They're given where they lie in the gap and both charges keep the carrier on the defect, and don't show that it glows. A width is at half height, for a Gaussian. It takes one vibration along the line for all those in the cell, and so is narrower than they would give wherever soft and stiff ones both take part. A cross-section is for direct capture by many phonons alone, into one final structure, and is the coefficient over √(3kT/m), with the density-of-states mass. It leaves out capture through excited or hydrogen-like states, other vibrations, Auger capture and light, so a real one can be far larger. The carrier is taken to be in its band, though many oxides trap holes by themselves. A host's atom between the sites, with an empty site beside it, has sometimes just swung aside by about 1 Å, with its bonds whole. A small v is a vacancy.", "notes_with_values_in_HSE06_unless_they_name_another_method": ["Some of these results are doubtful; see the notes after them."], "band_gap_eV": {"HSE06": 6.6, "DD-r²SCAN": 8.05, "HISS": 7.43, "r²SCAN": 5.63}, "level_above_valence_band_eV": {"HSE06": 4.0, "DD-r²SCAN": 4.6, "HISS": 4.45, "r²SCAN": 3.02}, "distance_between_the_minima_u½Å": {"HSE06": 4.15, "DD-r²SCAN": 4.35, "HISS": 4.4, "r²SCAN": 4.15}, "longest_move_of_an_atom_Å": {"HSE06": 0.8, "DD-r²SCAN": 0.86, "HISS": 0.87, "r²SCAN": 0.8}, "part_of_each_relaxation_energy_from_ions_beyond_the_cell_eV": 0.24, "states": [{"charge": -2, "net_spin_μB": 0, "structure_in_HSE06": "One Si lies between the sites, with 2 O at 1.66 to 1.68 Å and 2 N at 1.73 to 1.76 Å. One N lies between the sites, with 1 N at 1.52 Å and 2 Si at 1.72 to 1.76 Å. A 4-fold site of Si is empty, 1.39 Å from the Si and 5.18 Å from the N. A 4-fold site of Si is empty, 1.84 Å from the Si and 2.73 Å from the N. A 3-fold site of N is empty, 3.44 Å from the Si and 1.05 Å from the N. Those two atoms are 4.34 Å apart. Of the host's other atoms, these have drawn together: Si–Si from 2.96 to 2.44 Å and Si–N from 3.21 to 1.75 Å. Of the host's other atoms, these have drawn apart: Si–N from 1.72 to 2.62 Å.", "relaxation_energy_eV": {"HSE06": 2.52, "DD-r²SCAN": 2.84, "HISS": 3.1, "r²SCAN": 1.75}, "phonon_energy_meV": {"HSE06": 75, "DD-r²SCAN": 77, "HISS": 81, "r²SCAN": 68}, "Huang_Rhys_factor": {"HSE06": 32.0, "DD-r²SCAN": 36.0, "HISS": 37.0, "r²SCAN": 24.0}}, {"charge": -3, "net_spin_μB": 1, "structure_in_HSE06": "One Si lies between the sites, with 1 O at 1.64 Å, 3 N at 1.66 to 1.79 Å and 1 Si at 2.46 Å. One Si lies between the sites, with 2 O at 1.66 to 1.68 Å and 2 N at 1.71 to 1.76 Å. A 4-fold site of Si is empty, 3.85 Å from the Si and 1.32 Å from the Si. A 4-fold site of Si is empty, 1.01 Å from the Si and 4.18 Å from the Si. A 4-fold site of Si is empty, 2.16 Å from the Si and 1.91 Å from the Si. Those two atoms are 3.19 Å apart.", "relaxation_energy_eV": {"HSE06": 3.47, "DD-r²SCAN": 3.82, "HISS": 3.82, "r²SCAN": 3.48}, "phonon_energy_meV": {"HSE06": 32, "DD-r²SCAN": 32, "HISS": 32, "r²SCAN": 32}, "Huang_Rhys_factor": {"HSE06": 100.0, "DD-r²SCAN": 110.0, "HISS": 110.0, "r²SCAN": 100.0}}], "electron_capture": {"reaction": "v_Si(-2) + e⁻ → v_Si(-3)", "centre": "repulsive", "energy_released_eV": {"HSE06": 2.59, "DD-r²SCAN": 3.45, "HISS": 2.98, "r²SCAN": 2.61}, "barrier_rests_on_an_extended_curve_in": "HSE06, DD-r²SCAN, HISS and r²SCAN", "barrier_on_the_curves_eV": {"DD-r²SCAN": 0.03, "r²SCAN": 0.09}, "Marcus's_barrier_eV": {"HSE06": 0.01, "DD-r²SCAN": 0.0, "HISS": 0.02, "r²SCAN": 0.0}, "absorbed_light_that_frees_the_carrier_eV": {"HSE06": 5.11, "DD-r²SCAN": 6.29, "HISS": 6.07, "r²SCAN": 4.36}, "doubts_on_the_cross_section": "With the coupling at v_Si(-2) instead, HSE06 gives 2.1e-22 cm², though that coupling may be another orbital's. A point charge overstates the repulsion of so heavy or weakly screened a carrier.", "direct_multiphonon_cross_section_at_300_K_cm²": {"HSE06": 1.1e-23, "DD-r²SCAN": 1.6e-22, "HISS": 1.7e-23, "r²SCAN": 1.9e-23}, "its_range_among_the_hybrids_in_decades": 1.2, "in_HSE06": {"coupling_eV_per_u½Å": 0.0045, "coupling_taken_at": "v_Si(-3)", "Sommerfeld_factor_at_300_K": 8.3e-07, "coefficient_at_300_K_cm³_per_s": 1.8e-16, "cross_section_cm²": {"150 K": "under 1e-24", "450 K": 1.3e-22}, "its_activation_energy_near_300_K_eV": 0.17}}, "hole_capture": {"reaction": "v_Si(-3) + h⁺ → v_Si(-2)", "centre": "attractive", "energy_released_eV": {"HSE06": 4.0, "DD-r²SCAN": 4.6, "HISS": 4.45, "r²SCAN": 3.02}, "barrier_on_the_curves_eV": {"HSE06": "not found, as the level stops moving", "DD-r²SCAN": "not found, as the level stops moving", "HISS": "not found, as the level stops moving", "r²SCAN": "not found, as the level stops moving"}, "Marcus's_barrier_eV": {"HSE06": 0.08, "DD-r²SCAN": 0.12, "HISS": 0.07, "r²SCAN": 0.02}, "emitted_light_eV": {"HSE06": 1.48, "DD-r²SCAN": 1.76, "HISS": 1.36, "r²SCAN": 1.27}, "no_cross_section": "The curves give none."}, "agreement_between_methods": {"the_level_lies": {"in the gap's upper half": "HSE06, DD-r²SCAN, HISS and r²SCAN"}, "the_electron's_capture_is": {"not inverted": "HSE06, DD-r²SCAN, HISS and r²SCAN"}, "the_hole's_capture_is": {"inverted": "HSE06, DD-r²SCAN, HISS and r²SCAN"}, "range_of_λ_among_the_hybrids_as_percent_of_its_mean": 14}, "atoms_in_HSE06": {"orbital_that_takes_the_carrier": "By Löwdin's projections at x = 0.43 and one k-point, which can make like atoms differ, it has 43% on N1 (mostly p) and 37% on N2 (mostly p), and 2% on the half of the atoms that is furthest from the defect.", "bonds_and_near_distances_that_change_most_Å_from_-2_to_-3": ["N2–N1 1.516 → 2.522", "O2–N1 4.068 → 3.397", "N5–N1 3.825 → 3.212", "N3–N1 3.057 → 2.819", "N2–Si5 1.771 → 1.654", "Si3–N1 1.763 → 1.666", "N2–Si4 1.719 → 1.653", "Si2–N1 1.721 → 1.658", "Si4–N8 1.716 → 1.765"], "columns": "atom | place at x = 0, in Å from the defect's middle | move to x = 1, in Å | moments at x = 0 and 1, in μB | Bader charges likewise", "nearest_atoms": ["N1 | -0.50 0.04 -2.55 | 0.32 0.47 0.56 | 0.00 0.57 | -1.57 -1.83", "Si1 | 0.66 -0.11 1.63 | 0.02 -0.06 0.04 | 0.00 0.00 | 3.25 3.25", "N2 | -0.42 -0.61 -3.92 | 0.17 -0.25 -0.19 | 0.00 0.22 | -1.61 -2.14", "N3 | -0.13 -0.93 0.32 | 0.04 -0.07 0.07 | 0.00 0.02 | -2.36 -2.36", "O1 | 1.67 -1.16 2.45 | 0.03 -0.03 0.07 | 0.00 0.00 | -1.68 -1.68", "Si2 | 0.15 -1.06 -1.40 | 0.02 0.07 0.03 | 0.00 0.03 | 3.22 3.23", "O2 | 1.74 0.82 0.75 | 0.00 -0.03 0.05 | 0.00 0.00 | -1.69 -1.68", "N4 | -0.18 0.61 3.01 | 0.00 0.00 -0.01 | 0.00 0.00 | -2.37 -2.38", "Si3 | -1.26 1.63 -2.54 | 0.04 0.10 0.12 | 0.00 0.04 | 3.22 3.24", "N5 | -1.03 1.84 0.78 | -0.03 0.07 -0.02 | 0.00 0.01 | -2.32 -2.31", "N6 | -1.04 -2.33 3.21 | 0.01 -0.01 0.00 | 0.00 0.00 | -2.31 -2.32", "Si4 | 0.08 0.75 -4.84 | -0.03 -0.12 0.07 | 0.00 0.01 | 3.24 3.23", "N7 | -0.77 3.07 -1.68 | -0.11 0.18 0.02 | 0.00 0.01 | -2.37 -2.39", "Si5 | -1.22 -2.01 -4.64 | 0.04 -0.05 -0.10 | 0.00 0.03 | 3.21 3.22", "N8 | -0.28 0.54 -6.51 | -0.01 -0.01 0.01 | 0.00 0.01 | -2.40 -2.40"]}, "curves_in_HSE06": {"columns": "x | Q in u½Å | the cell's energy in eV above its own minimum, of v_Si(-2) | of v_Si(-3). Brackets mark a point that the curve leaves out, as one charge's electrons are changing their state there or before it, and a dash one that wasn't obtained.", "points": ["-0.37 | -1.52 | 2.661 | –", "-0.29 | -1.20 | 1.449 | –", "-0.21 | -0.86 | 0.634 | (4.451)", "-0.14 | -0.58 | 0.256 | (3.997)", "0.00 | 0.00 | 0.000 | (3.229)", "0.14 | 0.59 | 0.166 | 2.357", "0.29 | 1.19 | 0.528 | 1.523", "0.43 | 1.78 | 0.951 | 0.882", "0.57 | 2.37 | 1.362 | 0.449", "0.71 | 2.96 | 1.724 | 0.183", "0.86 | 3.56 | 2.024 | 0.043", "1.00 | 4.15 | 2.277 | 0.000", "1.25 | 5.21 | 2.709 | 0.125", "1.56 | 6.47 | 3.364 | 0.615", "1.83 | 7.61 | (4.212) | 1.430", "2.10 | 8.71 | – | 2.610"]}, "host_crystal": {"primitive_cell_Å": ["0.0000 0.0000 4.8559", "4.4423 2.7505 0.0000", "-4.4423 2.7505 0.0000"], "supercell_matrix": [[-2, 2, 1], [-2, -2, -1], [0, -2, 1]], "nearest_image_Å": 13.5, "means_over_directions_in_r²SCAN": {"optical_permittivity": 3.21, "static_permittivity": 5.98, "mean_longitudinal_optical_phonon_meV": 130}, "masses_of_one_band_and_valley_in_HSE06": {"electron": {"density_of_states": 0.46, "harmonic_mean": 0.46}, "hole": {"density_of_states": 2.3, "harmonic_mean": 2.3}}}, "notes_on_the_results": {"notes_with_values_in_HSE06_unless_they_name_another_method": ["At the other charge's structure v_Si(-2) has a lower electronic state than the one whose values are given: by 0.30 eV in HSE06 (net spin 2 μB), 0.78 eV in DD-r²SCAN (net spin 2 μB), 0.73 eV in HISS (net spin 0 μB) and 0.25 eV in r²SCAN (net spin 0 μB).", "This v_Si(-3) lies 0.20 eV above the lowest that was found at that charge, and so is metastable. The level between the two charges' lowest states is at 3.81 eV from the valence band's edge.", "In HSE06, DD-r²SCAN, HISS and r²SCAN the level stops moving along the line before it reaches the valence band. An excited state, which an extended curve may follow, or other motions could still take it there, so this doesn't show that holes are captured slowly.", "In HSE06, DD-r²SCAN, HISS and r²SCAN the curves leave out one or more points at or between the minima, from where the energy or slope breaks from their trend, so barriers beyond that are less sure.", "In HSE06, DD-r²SCAN, HISS and r²SCAN an atom moves by over 0.6 Å, so one straight vibration describes the change only roughly."]}, "run_times": ["HSE06 relaxation and search for lower electronic states in our DFT code, 4 runs (159 atoms): 16 to 26 s each on one H100.", "HSE06 in our DFT code: both charges' relaxations, the points of both curves, and the searches for lower electronic states (159 atoms): 243 s on one H100.", "HSE06 relaxation of the perfect supercell, and band edges in the primitive cell, in our DFT code (160 atoms): 15 s on one H200.", "HSE06 electron–phonon couplings with the band edges in our DFT code (159 atoms): 125 s on one H100.", "DD-r²SCAN in our DFT code: both charges' relaxations, the points of both curves, and the searches for lower electronic states (159 atoms): 277 s on one H100.", "DD-r²SCAN relaxation of the perfect supercell, and band edges in the primitive cell, in our DFT code (160 atoms): 26 s on one H200.", "HISS in our DFT code: both charges' relaxations, the points of both curves, and the searches for lower electronic states (159 atoms): 264 s on one H100.", "HISS relaxation of the perfect supercell, and band edges in the primitive cell, in our DFT code (160 atoms): 36 s on one H200.", "r²SCAN in our DFT code: both charges' relaxations, the points of both curves, and the searches for lower electronic states (159 atoms): 953 s on 32 vCPUs (Intel Xeon).", "r²SCAN relaxation of the perfect supercell, and band edges in the primitive cell, in our DFT code (160 atoms): 18 s on 32 vCPUs (AMD EPYC)."]}